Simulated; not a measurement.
{"formula": "Ca5Ga2As6", "space_group": "Pbam", "property": "large polarons", "method": {"name": "r²SCAN, by Fröhlich's model and Feynman's solution of it, from the band masses, the Born charges and the vibrations at Γ", "program": "dft", "known_error": "In our tests on six simple semiconductors and halides, the electrons' coupling lay within 20% of the value that follows from measurements in five (listed by Devreese, arXiv:cond-mat/0004497) and was half of it in CuCl (whose measured phonon we took from memory), and holes, edges of d or f bands and compounds of Pb, Bi or Po weren't tested."}, "notes": ["Spin–orbit coupling is left out. Where an edge is made of the levels of As, other than s levels, it can change that carrier's mass severalfold, and the other values change with the mass.", "Masses are in electron masses, at the polar phonons' energy from each band edge, and α is the Fröhlich coupling. The model leaves out short-range forces, which can trap a carrier whatever its α.", "Here k is in the reciprocal vectors of the cell that is given."], "caution": "Some of these results are doubtful; see the notes after them.", "structure": {"cell": {"a": 11.38, "b": 13.171, "c": 4.144}, "sites": [["Ca", "2a", 0, 0, 0], ["Ca", "4g", 0.0888, 0.2518, 0], ["Ca", "4g", 0.175, 0.5145, 0], ["Ga", "4h", 0.1723, 0.7121, 0.5], ["As", "4g", 0.1613, 0.8185, 0], ["As", "4h", 0.019, 0.407, 0.5], ["As", "4h", 0.1561, 0.0976, 0.5]], "relaxed_in": "r²SCAN", "starting_structure": "a measured one from the Crystallography Open Database"}, "values": {"electron_frohlich_coupling": 0.514, "electron_polaron_binding_meV": 14, "electron_polaron_mass_m_e": 0.33, "hole_frohlich_coupling": 0.762, "hole_polaron_binding_meV": 21, "hole_polaron_mass_m_e": 0.57, "mean_longitudinal_polar_phonon_meV": 28}, "ground_state": {"method": "r²SCAN", "program": "dft", "energy_above_hull_meV_per_atom": 0, "magnetic_order": "none"}, "notes_on_the_results": {"notes": ["ε∞ is 10.46 and ε₀ is 17.9, and 1/ε∞ − 1/ε₀, as a mean over directions, is 0.0398. The longitudinal polar modes that screen most lie between 20 and 32 meV.", "Electrons, at a point near k = (0, 0.41, 0): the conductivity mass is 0.30, and α uses ⟨√m⟩² = 0.33. Summed over the polar modes, α is 0.51, and with a mean phonon of 28 meV the length √(ħ/2mω) is 20.6 Å. The polaron is bound by 14.3 meV, and its mass is 0.33. By direction and band, the masses run from about 0.18 to 0.73 or more, so one mass stands for them only roughly.", "Holes, at the zone-boundary point k = (0, 0.5, 0): the conductivity mass is 0.47, and α uses ⟨√m⟩² = 0.69, over 2 bands. Summed over the polar modes, α is 0.76, and with a mean phonon of 28 meV the length √(ħ/2mω) is 14.1 Å. The polaron is bound by 21.2 meV, and its mass is 0.57. With the band's anisotropy, the coupling is taken to add to the polaron's mass as α = 1.08 would in a round band. By direction and band, the masses run from about 0.19 to 5.5 or more, so one mass stands for them only roughly.", "With so narrow a calculated gap, ε∞ and a light band's mass can be far off, and the polarons' values with them.", "The remaining notes are on the crystal's structure and ground state.", "In r²SCAN, a gap as narrow as this crystal's is often half the real one, or less."]}, "run_times": {"this_property": ["r²SCAN DFPT Γ-point phonons, permittivity and Born charges with their ground state (26 atoms, 72 k-points, further k-points of its own for the field's response): 5.8 min on 16 vCPUs (AMD EPYC).", "r²SCAN single point with band energies, 2 runs (26 atoms, 40 k-points): 28 s (bands at 56 k-points) and 39 s (bands at 99 k-points) on 16 vCPUs.", "r²SCAN single point with band energies (26 atoms, 40 k-points, bands at 1 k-point): 32 s on 4 vCPUs (AMD EPYC).", "Together these used 1.9 vCPU-hours."]}}